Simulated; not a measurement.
{"formula": "LaTaO4", "space_group": "Cmc2_1", "property": "electric field gradients and quadrupole couplings", "method": {"name": "r²SCAN", "program": "dft", "known_error": "In our tests on 74 crystals, 83 quadrupole couplings of various elements lay typically 10% from the measured ones, and within 25% four times in five, though small ones can be far off."}, "notes": ["The gradients are for atoms at rest. Vzz is the tensor's principal value of largest size. A coupling is the size of eQVzz/h, for the isotope's tabulated quadrupole moment Q (Stone, IAEA, INDC(NDS)-0833, 2021). A site's number counts its element's sites in the structure's order.", "Spin–orbit coupling is left out, which can move the gradients at and beside Ta. In our tests it moved some heavy elements' by next to nothing, and Bi's in Bi₂Se₃ by over half.", "The remaining notes are on the crystal's structure and ground state.", "In a wide-gap oxide of Ti, V, Nb, Ta, Mo or W, the gap in r²SCAN is typically 0 to 15% below the measured edge of absorption, by our tests."], "caution": "Some of these results are doubtful; see the notes after them.", "structure": {"cell": {"a": 3.952, "b": 14.714, "c": 5.648}, "sites": [["La", "4a", 0, 0.1712, 0], ["Ta", "4a", 0, 0.4149, 0.047], ["O", "4a", 0, 0.0865, 0.5798], ["O", "4a", 0, 0.301, 0.2534], ["O", "4a", 0, 0.3368, 0.78], ["O", "4a", 0, 0.4693, 0.3898]], "relaxed_in": "r²SCAN", "starting_structure": "a measured one from the Crystallography Open Database"}, "values": {"sites": {"La": {"Vzz_1e21_V_per_m2": 20.6, "asymmetry": 0.2, "Vzz_axis": "at 60° to its shortest bond (to O)", "isotope": "139La", "quadrupole_coupling_size_MHz": 102, "highest_NQR_line_MHz": 21.9}, "Ta": {"Vzz_1e21_V_per_m2": -9.61, "asymmetry": 0.22, "isotope": "181Ta", "quadrupole_coupling_size_MHz": 737, "highest_NQR_line_MHz": 157}, "O1": {"Vzz_1e21_V_per_m2": 1.99, "asymmetry": 0.94, "isotope": "17O", "quadrupole_coupling_size_MHz": 1.23, "highest_NQR_line_MHz": 0.329}, "O2": {"Vzz_1e21_V_per_m2": -1.09, "asymmetry": 0.54, "isotope": "17O", "quadrupole_coupling_size_MHz": 0.672, "highest_NQR_line_MHz": 0.192}, "O3": {"Vzz_1e21_V_per_m2": -0.49, "asymmetry": 0.56, "isotope": "17O", "quadrupole_coupling_size_MHz": 0.306, "highest_NQR_line_MHz": 0.087}, "O4": {"Vzz_1e21_V_per_m2": 1.49, "asymmetry": 0.49, "isotope": "17O", "quadrupole_coupling_size_MHz": 0.924, "highest_NQR_line_MHz": 0.265}}}, "ground_state": {"method": "r²SCAN", "program": "dft", "energy_above_hull_meV_per_atom": 0, "magnetic_order": "none"}, "notes_on_the_results": {"notes": ["Where the asymmetry is near 1, Vzz's sign and axis say little."]}, "run_times": {"this_property": ["r²SCAN single point with electric field gradients (12 atoms, 240 k-points): 9 s on 4 vCPUs (AMD EPYC)."]}}